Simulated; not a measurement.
{"formula": "Y2NiIrGa4", "space_group": "Amm2", "property": "optical response and colour of a metal", "method": {"name": "r²SCAN", "program": "dft", "known_error": "In our tests on 21 metals, its reflectance near 633 nm missed the measured one by 4 percentage points in the median, but by 19 to 28 in copper, TiN and AuAl₂, and in an earlier test by 38 in VN."}, "notes": ["The spectrum is that of independent particles, without local fields or spin–orbit coupling. The free electrons' damping isn't calculated, but taken as 0.1 eV. The transitions between bands are smeared by 0.1 eV, and their lifetimes, which would smooth peaks and dips, are left out.", "A reflectance is a flat surface's at normal incidence, and the colour is that of its mirror reflection in daylight. They and ε are means over polarisations. The film is free-standing and has that mean ε, and the sunlight is AM1.5G. The sphere is far smaller than the wavelength, and a value for a range is a mean over photon energy.", "The lowest plasmon is taken as the first energy at which ε₁ rises through zero with an ε₂ under 2, or under 5 if that zero is sharp. The strongest peak of energy loss can lie far higher. Over 8 eV ε₁ often grazes zero, so the plasmon can be many eV wide, and another zero could have counted. Its energy hasn't been tested against measurement."], "structure": {"cell": {"a": 6.728, "b": 4.15, "c": 10.185}, "sites": [["Y", "2a", 0, 0, 0], ["Y", "2b", 0.5, 0, 0.1467], ["Ni", "2a", 0, 0, 0.2823], ["Ir", "2b", 0.5, 0, 0.862], ["Ga", "4c", 0.1877, 0, 0.7152], ["Ga", "4c", 0.2961, 0, 0.4273]], "relaxed_in": "r²SCAN", "starting_structure": "a calculated one from the Open Quantum Materials Database"}, "values": {"unscreened_plasma_energy_of_free_electrons_eV": 3.94, "least_unscreened_plasma_energy_over_polarisations_eV": 2.96, "polarisation_of_plasmon_and_onset": "along b", "lowest_plasmon_eV": 14.68, "interband_onset_eV": null, "reflectance_percent": {"450 nm": 46, "550 nm": 54, "633 nm": 54, "650 nm": 53}, "permittivity_at_633_nm": {"ε1": 2.2, "ε2": 21}, "interband_ε2": {"0.5 eV": 58, "0.75 eV": 29, "1 eV": 25, "1.25 eV": 21, "1.5 eV": 24, "2 eV": 21, "3 eV": 13, "5 eV": 9.1}, "colour_CIELAB": {"L*": 78, "a*": -1, "b*": 8, "C*": 8}, "sunlight_absorbed_by_an_opaque_piece_percent": 44, "daylight_through_a_10_nm_film_percent": 25, "width_of_hyperbolic_range_eV": 0.0, "absorption_of_a_small_sphere_in_water_um2_per_um3": {"400 to 700 nm": 17, "700 to 1350 nm": 5.7}, "mean_interband_ε2_from_800_to_2500_nm": 29}, "ground_state": {"method": "r²SCAN", "program": "dft", "energy_above_hull_meV_per_atom": 15, "magnetic_order": "none"}, "notes_on_the_results": {"notes": ["The free electrons' plasma energy is 3.94 eV (3.0 along a, 5.0 along b and 3.6 along c). The plasmon is given for light polarised along b, where the crystal conducts best. That polarisation's ε₁ first rises through zero at 2.81 eV, but with an ε₂ of 8.9 that is too damped to count as a plasmon. The lowest zero that is sharp, or has little loss, is the plasmon at 14.68 eV.", "For light polarised along b, the ε₂ of the transitions between bands is already over 1 at 0.3 eV, the lowest energy that is looked at, so no onset is given. A clear window, in which it stays under 1 just above the plasmon, is looked for only where the plasmon lies under 5 eV.", "At 633 nm, by axis, ε is 4.3 + 24i along a, −3.5 + 17i along b and 5.8 + 22i along c. Depending on the polarisation, it reflects 54% along a, 56% along b and 52% along c, a contrast of 4 points.", "The absorption of a small sphere of it in water has no strong, clear peak between 0.5 and 5 eV, but rises to 59 μm² per μm³ by 5 eV. The sphere's plasmon needs ε₁ near −3.5 and a small ε₂.", "From 2.88 eV to 5.00 eV, ε₁ is negative for one polarisation and positive for another, and that is the widest of several such stretches. But to count as hyperbolic it has to be larger in size than ε₂ in both, and no such range is 0.05 eV wide. Within that stretch it comes nearest at 4.38 eV, where ε is −3.2 + 9.9i along a, 3.5 + 11i along b and −1.4 + 9.7i along c."]}, "run_times": {"this_property": ["r²SCAN single point with independent-particle optics (8 atoms, 540 k-points, 270-point k-mesh for the optics, 119 bands, k·p interpolation between the k-points): 2.1 min on 4 vCPUs (AMD EPYC)."]}}